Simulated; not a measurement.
{"material": "amorphous Si₅₅Y₃₆Ca₉ oxynitride with 53% N", "nominal_atomic_percent": {"Ca": 3.8, "N": 30.61, "O": 27.15, "Si": 23.23, "Y": 15.21}, "how_its_cells_were_made": "The learned potential PET-MAD-S 1.6 cooled 6 melts of about 103 atoms (starting temperature 3900 to 4400 K) at 85 to 96 K/ps, with its pressure corrected to DFT's, to 45% of their starting temperature, and then to 300 K in a few ps. VASP, in r²SCAN+rVV10 without spin, then relaxed each glass's atoms and volume at 0 K. Springs kept the hot anions from pairing. So fast a quench leaves more disorder than a real glass has, and the composition may really crystallise or unmix.", "cell": "Number 6 of 6. One cell's values scatter about the glass's.", "atoms_in_the_cell": {"Ca": 4, "N": 32, "O": 28, "Si": 24, "Y": 16}, "structure": {"method": "A learned potential's quench, last relaxed in r²SCAN+rVV10 by our DFT code.", "cubic_cell_side_angstrom": 11.105, "positions_angstrom": {"Ca": [[3.67, 7.37, 3.6], [0.5, 6.82, 8.07], [6.34, 1.84, 3.74], [3.36, 1.13, 0.77]], "N": [[8.58, 8.29, 3.99], [0.79, 4.16, 3.15], [1.8, 8.64, 4.16], [8.3, 2.21, 10.47], [3.07, 5.28, 10.17], [9.14, 4.66, 3.61], [0.22, 1.71, 6.98], [8.36, 10.0, 9.92], [10.74, 2.02, 9.99], [10.06, 3.05, 1.37], [2.94, 5.97, 1.63], [6.17, 10.86, 8.38], [6.86, 3.79, 5.24], [1.18, 4.25, 8.27], [10.95, 6.59, 4.27], [9.66, 0.16, 0.91], [1.22, 7.54, 10.82], [5.67, 8.42, 3.07], [8.79, 0.8, 7.9], [2.28, 6.84, 6.25], [0.95, 4.49, 0.07], [4.31, 0.5, 5.51], [2.16, 8.56, 8.48], [9.37, 1.95, 3.93], [3.36, 0.28, 8.2], [9.44, 3.51, 8.06], [10.81, 10.72, 4.61], [10.76, 8.15, 6.23], [0.07, 9.97, 9.66], [8.65, 6.18, 5.86], [5.5, 5.85, 0.09], [0.09, 4.11, 5.75]], "O": [[4.39, 3.74, 1.15], [8.04, 5.4, 0.4], [1.73, 10.6, 6.13], [4.42, 3.7, 7.0], [2.16, 0.28, 3.72], [5.33, 1.47, 10.83], [8.19, 9.45, 7.2], [4.26, 4.9, 4.73], [7.15, 10.36, 2.03], [6.03, 3.66, 9.24], [9.9, 8.6, 0.56], [7.04, 6.84, 9.43], [7.27, 7.79, 0.98], [10.52, 6.17, 1.04], [5.41, 9.54, 0.34], [3.89, 9.26, 6.51], [2.62, 2.58, 4.81], [6.97, 6.17, 3.75], [7.49, 2.85, 2.15], [4.52, 7.57, 8.18], [2.7, 2.51, 9.84], [10.02, 6.66, 9.65], [2.58, 10.14, 10.67], [7.47, 0.43, 5.06], [6.34, 8.11, 5.62], [5.93, 5.74, 6.8], [1.77, 2.42, 1.61], [4.23, 1.73, 3.0]], "Si": [[10.83, 4.88, 4.25], [3.41, 1.2, 4.31], [10.64, 7.31, 11.01], [1.88, 6.03, 0.26], [1.95, 3.96, 9.79], [6.25, 9.03, 1.63], [9.0, 3.09, 2.77], [3.28, 10.82, 6.65], [7.86, 5.14, 4.75], [1.53, 9.09, 9.95], [7.85, 10.55, 8.43], [11.02, 3.39, 7.34], [9.27, 2.04, 8.98], [4.07, 5.24, 0.56], [3.16, 7.96, 7.3], [1.0, 7.59, 5.21], [9.77, 1.72, 0.26], [9.83, 10.04, 10.76], [1.3, 10.18, 4.52], [5.41, 4.5, 5.9], [6.88, 7.83, 4.12], [6.97, 6.56, 11.01], [0.61, 3.54, 1.56], [9.63, 7.4, 5.15]], "Y": [[0.44, 1.88, 4.65], [7.09, 0.22, 0.04], [8.92, 6.7, 2.27], [6.47, 3.48, 0.21], [1.31, 0.91, 8.95], [9.79, 4.5, 10.34], [3.13, 3.83, 2.94], [6.12, 10.24, 6.09], [5.08, 5.52, 8.87], [4.39, 9.61, 9.38], [10.42, 10.38, 6.84], [4.93, 1.86, 8.66], [8.52, 2.23, 6.07], [7.44, 7.28, 7.36], [9.03, 10.79, 3.31], [2.42, 4.43, 6.23]]}}, "density": {"method": "The volume that VASP's r²SCAN+rVV10 gave after the learned potential's quench.", "known_error": "It was 4% from the measured density (root mean square) in 45 oxide glasses and dense films.", "g_per_cm3": 3.82}, "thermal_conductivity": {"method": "Calculated by the harmonic theory of Allen and Feldman, in r²SCAN+rVV10 without spin, by our plane-wave PAW DFT code. That relaxed the cell's atoms again at its volume, to 0.003 eV/Å, and found its force constants by perturbation theory, at 500 eV and Γ. They were interpolated to 4×4×4 wavevectors, with the long-ranged forces of the Born charges. A mode's diffusivity sums its couplings to the others by the heat flux, and we gave that sum's delta function a Gaussian's standard deviation of 1.3 meV, which is four spacings of the lower half of the modes. The modes have Bose–Einstein statistics, and the structure is frozen at every temperature. Anharmonicity, the long free paths of sound waves, any electrons' heat and a film's interfaces are left out.", "known_error": "It usually reads low, and it failed its check on films. For about 55 bulk oxide glasses at room temperature, it gave a median 0.8 of the measured value, and 0.65 to 1.1 for eight in ten. About a quarter of those were measured as diffusivities, which we multiplied by our own heat capacities. For 19 oxide and nitride films the median was 0.8 too, but that range was 0.5 to 1.6, and it predicted the changes between one laboratory's films no better than assuming none. In–Zn and In–Ga–Zn oxides read 0.45 to 0.75, and no oxide of Hf or Zr could be checked. Other temperatures are nearly unchecked, and the cold values can be much lower still, as Si₃N₄'s was at 100 K.", "at_300_k_w_per_m_k": 0.767, "along_x_y_and_z_at_300_k_w_per_m_k": [0.807, 0.777, 0.719], "by_temperature_w_per_m_k": {"100 K": 0.376, "150 K": 0.525, "200 K": 0.632, "250 K": 0.71, "300 K": 0.767, "400 K": 0.844, "500 K": 0.89, "600 K": 0.92}}, "dielectric_response": {"method": "Perturbation theory in r²SCAN+rVV10 by our DFT code, on a shifted 2×2×2 mesh, with the ions' part from the harmonic modes at Γ. One soft mode can dominate that part in a cell.", "known_error": "These weren't themselves checked against measurements. In 356 oxide cells both constants were a median 2% above those of a method in VASP, whose static constant erred by about 25% against measured oxides. That one was 1.6 to 1.8 times too high for five of nine films with much La or Zr, and only 0.4 to 0.6 of the four highest measured constants, those of Nb₂O₅, SrTa₂O₆, LaLuO₃ and a bismuth borate.", "electronic_dielectric_constant": 3.89, "static_dielectric_constant": 11.8, "mean_born_charges_e": {"Ca": 2.49, "N": -2.5, "O": -2.17, "Si": 3.05, "Y": 3.6}}, "run_times": ["r²SCAN+rVV10 relaxation, perturbation theory with a field and Allen–Feldman sums in our DFT code (104 atoms): 545 s on 16 vCPUs (AMD EPYC)."]}